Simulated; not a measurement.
{"formula": "Cu2CdSnTe4", "space_group": "I-42m", "property": "pair of antisites", "of": {"defect": "Cd and Cu on each other's sites", "charge": 0}, "method": {"name": "r²SCAN+rVV10 supercell, relaxed in a fixed cell", "program": "dft", "known_error": "It wasn't checked against measurement; in our tests larger cells changed it by up to 0.52 eV, and may change it by more where the two atoms aren't neighbours or leave their sites."}, "notes": ["Two nearby atoms of unlike elements, from among Cd, Cu, Sn and Te, were exchanged in a supercell of 64 atoms that repeats every 12.4 Å, and all atoms were relaxed in the fixed cell.", "Only the neutral defect was calculated, though in a crystal with a gap a charged one may cost less.", "The values leave out spin–orbit coupling.", "The remaining notes are on the crystal's structure and ground state.", "r²SCAN+rVV10 puts Cu's and Ag's filled d levels too high, so such a compound's gap is typically 0.6 to 1.1 eV too narrow, and can close.", "With spin–orbit coupling a gap in r²SCAN+rVV10 is usually too narrow, so it needn't be nearer the real one than the gap without."], "values": {"energy_to_exchange_two_nearby_atoms_eV": 0.18}, "structure": {"cell": {"a": 6.218, "c": 12.299}, "sites": [["Cu", "4d", 0, 0.5, 0.25], ["Cd", "2a", 0, 0, 0], ["Sn", "2b", 0, 0, 0.5], ["Te", "8i", 0.2479, 0.2479, 0.358]], "relaxed_in": "r²SCAN+rVV10", "starting_structure": "a calculated one from the Materials Project"}, "ground_state": {"method": "r²SCAN+rVV10", "program": "dft", "energy_above_hull_meV_per_atom": 12, "magnetic_order": "none"}, "notes_on_the_results": {"notes": ["The cheapest pair that stays exchanged is Cd–Cu (4.37 Å), whose exchange takes 0.18 eV.", "The mean distance to the atoms that were nearest to each site goes from 2.82 to 2.59 Å with Cu on Cd's site (4 Te) and from 2.57 to 2.81 Å with Cd on Cu's site (4 Te).", "The crystal's gap in r²SCAN+rVV10 is 0.19 eV, and the swap leaves no level deep in it, and no free electrons or holes.", "A learned potential (PET-OMat) gave DFT its first guesses, and found no other low minimum by pushing the atoms around this pair, leaving aside any in which it goes back. Also relaxed: Cd–Sn (4.40 Å), 0.61 eV higher; Cu–Te (5.08 Å) from a pushed guess, 3.25 eV higher; Cu–Te (5.30 Å), 4.43 eV higher; Cu–Te (5.11 Å), 4.46 eV higher. Cu–Te (2.57 Å) doesn't count, since on relaxing one of the two atoms goes back to its own site. Further pairs were relaxed only with that potential, which puts Cu–Sn (4.37 Å), Sn–Te (2.79 Å) and Cd–Te (2.82 Å) higher, though it can misrank them."]}, "run_times": {"this_property": ["The learned potential PET-OMat, relaxations of a supercell with an antisite pair, 2 runs (64 atoms): 39 s (6 defect positions) and 91 s (3 defect positions) on 16 vCPUs.", "r²SCAN+rVV10 relaxation in a fixed cell, 9 runs (64 atoms, 9 k-points): from 70 s (5 steps) to 6.7 min (23 steps) on 16 vCPUs (AMD EPYC), summing to 28 min.", "r²SCAN+rVV10 single point, 16 runs (64 atoms): from 1.7 min to 2.7 min (both of those: 9 k-points, spin-polarised) on 16 vCPUs (AMD EPYC), summing to 37 min.", "r²SCAN+rVV10 single point (8 atoms, 72 k-points): 10 s on 4 vCPUs (AMD EPYC).", "Together these used 18 vCPU-hours.", "Its runs, timed or not, include those on the perfect crystal."]}}